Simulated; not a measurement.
{"formula": "Li2In2GeSe6", "space_group": "Cc", "property": "relaxed structure and ground state", "method": {"name": "LAK", "program": "VASP 6.6.1", "in_general": "The crystal is relaxed with density functional theory in VASP, a plane-wave PAW code, using LAK, a meta-GGA functional, with spin. DFT starts from a learned potential's guess (PET-MAD or PET-OMat) where that lies near the starting structure, and from the starting structure too where the guess goes far. A few collinear magnetic orders are tried wherever a moment survives, and the relaxation keeps the starting symmetry unless such an order lowers it. All this is at 0 K, for perfectly ordered crystals, without zero-point energy, spin–orbit coupling, a Hubbard U or long-range dispersion forces. VASP gives the energies, forces and stresses, and our own optimiser moves the atoms and the cell, with the stress corrected for the finite cutoff."}, "values": {"volume_Å3_per_atom": 27.7, "density_g_per_cm3": 4.31, "formation_energy_eV_per_atom": -0.846, "band_gap_eV": 1.89, "least_direct_gap_eV": 1.89, "magnetic_order": "none"}, "structure": {"cell": {"a": 13.071, "b": 7.62, "c": 13.01, "beta": 109.88}, "sites": [["Li", "4a", 0, 0.1026, 0], ["Li", "4a", 0.2064, 0.2865, 0.6608], ["In", "4a", 0.0187, 0.4091, 0.3082], ["In", "4a", 0.3434, 0.0702, 0.0031], ["Ge", "4a", 0.2717, 0.2344, 0.2472], ["Se", "4a", 0.0132, 0.2554, 0.4886], ["Se", "4a", 0.1977, 0.2563, 0.0554], ["Se", "4a", 0.2016, 0.9809, 0.3025], ["Se", "4a", 0.2206, 0.4873, 0.3233], ["Se", "4a", 0.3939, 0.224, 0.6188], ["Se", "4a", 0.4631, 0.2478, 0.3051]], "relaxed_in": "LAK", "starting_structure": "a measured one from the Crystallography Open Database", "before_relaxation": {"space_group": "Cc", "cell": {"a": 12.723, "b": 7.453, "c": 12.67, "beta": 109.83}, "sites": [["Li", "4a", 0, 0.099, 0], ["Li", "4a", 0.2073, 0.306, 0.6514], ["In", "4a", 0.0189, 0.4084, 0.3067], ["In", "4a", 0.3421, 0.0711, 0.0029], ["Ge", "4a", 0.2721, 0.2323, 0.2472], ["Se", "4a", 0.0131, 0.2558, 0.4877], ["Se", "4a", 0.1963, 0.264, 0.0536], ["Se", "4a", 0.1995, 0.9772, 0.3009], ["Se", "4a", 0.2247, 0.4853, 0.3295], ["Se", "4a", 0.3947, 0.2253, 0.6164], ["Se", "4a", 0.4654, 0.248, 0.299]]}}, "measured": ["Measured at an unlisted temperature: a = 12.723 Å, b = 7.453 Å, c = 12.670 Å and β = 109.83° (Yin et al., Inorganic Chemistry, 2012; COD 4329226). The relaxed volume is 7.8% larger. In the measured cell, the relaxed fractional coordinates put every atom within 0.18 Å of its measured place."], "notes_on_the_results": {"notes": ["Relaxed Li₂In₂GeSe₆: space group Cc, 22 atoms in the primitive cell, 27.70 Å³ per atom, 4.31 g/cm³", "Neighbours: Li1 and Li2 have 4 Se at 2.67 to 2.76 Å [LiSe₄, with angles of 85 to 124°]. In1 and In2 have 4 Se at 2.64 to 2.68 Å [InSe₄, with angles of 90 to 117°]. Ge has 4 Se (2 at 2.35 and 2 at 2.36 Å) [GeSe₄ tetrahedron, angles 105 to 115°]. Se1 and Se5 have 2 In at 2.65 to 2.66 Å and 2 Li at 2.73 to 2.76 Å. Se2, Se3, Se4 and Se6 have 1 Ge at 2.35 to 2.36 Å, 1 In at 2.64 to 2.68 Å and 1 Li at 2.67 to 2.76 Å. The shortest In–Ge distance is 3.81 Å, Li–Ge 3.82 Å and In–In 3.96 Å.", "DFT ends in this structure both from the starting structure and from a learned potential's guess.", "Formation energy: −0.846 eV per atom, from bcc Li (space group Im-3m), tetragonal In (space group I4/mmm), Ge (space group Fd-3m) and trigonal Se (space group P3_121).", "Magnetism: no moments survive from a start with parallel spins.", "Band gap (LAK): 1.89 eV, direct, at Γ."]}, "run_times": {"this_calculation": ["The learned potential PET-MAD, first guess at the structure, which DFT may not use (22 atoms): 12 s on 4 vCPUs (AMD EPYC).", "VASP, LAK single point, 3 runs (22 atoms): from 4.6 min to 8.9 min (both of those: 15 k-points, spin-polarised, light settings) on 16 vCPUs (Intel Xeon), summing to 19 min.", "The learned potential PET-OMat, finite-difference Hessian to precondition DFT's relaxation, 2 runs (22 atoms): 14 to 16 s each on 4 vCPUs (AMD EPYC).", "VASP, LAK relaxation, 2 runs (22 atoms): 25 min (9 k-points, 8 steps) and 42 min (15 k-points, 7 steps) on 16 vCPUs.", "VASP, LAK single point with band energies (22 atoms, 18 k-points, bands at 55 k-points): 19 min on 16 vCPUs (AMD EPYC).", "Together these used 28 vCPU-hours."]}}